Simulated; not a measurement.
{"property": "hyperfine couplings of a paramagnetic defect, as ESR and ENDOR would see them", "host": "bixbyite In₂O₃", "formula": "In2O3", "defect": "Te on a site of O", "symbol": "Te_O", "charge": 1, "spin_S": "1/2", "method": "Every coupling is calculated by DFT, and not measured, in the plane-wave PAW program VASP 6.6.1 (a patched build), with the tensors as in Szász, Hornos, Marsman and Gali (Phys. Rev. B 88, 075202). Each is under its method's name: the screened hybrid HSE06; DD-PBE0, an unscreened hybrid with a share of 1/ε∞ = 0.232 of exact exchange (with ε∞ from r²SCAN in our DFT code); the meta-GGA r²SCAN; or the GGA PBEsol. With less exact exchange a trapped carrier tends to spread further. The cell has 160 sites, on r²SCAN's lattice from our DFT code, with one mean-value k-point, a cutoff of 400 eV and the PAW files In_d, O and Te_GW. The starting structure and the spin came from an earlier search over sites, shapes and spins, in r²SCAN and HSE06 in our DFT code. HSE06 relaxed it at that spin, aiming at forces under 0.05 eV/Å. Each method was then made self-consistent at that one structure and spin, from HSE06's orbitals. To show the one k-point's error, which is probably smaller in the hybrids, PBEsol was also run on a 2×2×2 Monkhorst–Pack mesh. The contact term includes VASP's perturbative term for the core's polarisation at O, which VASP finds with a GGA's potential in every method. It leaves out the frozen core's polarisation at In and Te. The calculation is scalar-relativistic, with no spin–orbit coupling, and so has no g shift and no orbital term. It has no vibrations either. Nuclear spins, moments and abundances are from EasySpin's table, after Stone (IAEA INDC(NDS)-0658 and 0650).", "lab_check": "For nuclei other than transition-metal guests' own, the method passed its check against 73 measured couplings of 45 centres: HSE06's median error in a coupling's size was 7%, with 65 within 30%. DD-PBE0's was 7%, r²SCAN's 10% and PBEsol's 19%. HSE06's median error in 16 measured quadrupole couplings' sizes was 8%, and 58 of 71 centres had the point group of their source's model. Signs weren't checked, and many of the measured values were read from abstracts or from others' tables. Another 8 measured centres have no finished calculation.", "known_error": "In tests in HSE06 on a few centres, the largest coupling of the atom with the most spin changed by up to 7% in a cell twice as large (5 centres, in SiC, AlN, Si₃N₄ and HfO₂), by up to 3% with a higher cutoff and finer grids (9 centres), and by under 1% when relaxed further (10). In the first two of those tests, weaker couplings changed by up to 11% and 6%. All of those were at the Γ point. For five more centres in smaller cells of InGaZnO₄, In₂O₃ and ZnO, three of them at a mean-value point, the higher cutoff and finer grids changed none by over 4%. In narrower gaps the spin reaches further, and the errors are larger: for Se⁺ in Si, in PBEsol, 512 sites on a mesh changed the nearest Si's coupling by about 20%, and a weaker one by over a factor of two. Each PAW file was tested on a few small radicals or free ions, against all-electron X2C in PySCF in the same functional, with the coupling's operator by our own code. Each isotope below has VASP's error in a for the worst test with s-like spin, and for the worst with pure p or d spin, whose a comes from polarisation alone, where there was such a test. Those errors are percentages of the all-electron HSE06 value, and a positive one lies on the side away from zero. With p or d spin, much of r²SCAN's and PBEsol's difference from HSE06 in a is this error in the core's treatment, so b and the atoms' spins compare the functionals more fairly. The field gradients weren't tested in that way. Quadrupole couplings of B, Zn, Ga, Ge and In may be somewhat off. Searching 47 defects again, with three times the random moves, found a state that was over 0.1 eV lower at 5 of their 154 stable charges (3%), all in oxides.", "definitions": "Couplings are for H = S·A·I, with the state's whole spin S, and include the sign of the isotope's magnetic moment. The isotropic part a is the contact term. The axial part b is half of the dipolar principal value of largest size, so an axial tensor has a + 2b along its axis and a − b across it. At g = 2, 28.0 MHz splits a line by 1 mT. Vzz is the electric field gradient's principal value of largest size, and η is |Vxx − Vyy|/|Vzz|. In the methods other than HSE06, b and Vzz are from the principal values whose axes lie nearest to HSE06's. An atom's spin is the net spin, in electrons, of all the space that is nearer to it than to any other atom, so a vacancy's is shared among its neighbours. The parts by angular momentum are those within its PAW sphere, which misses much of a diffuse orbital and can take in some of a neighbour's. Places are in Å from the defect's middle. They and the axes are in the Cartesian frame of the primitive cell below. A small v is a vacancy.", "notes": ["In the search this charge was never the lowest, at any Fermi level in the gap, so it would be seen only out of equilibrium, as after light or irradiation."], "structure_in_HSE06": {"in_words": "One Te lies 0.82 Å from a 4-fold site of O, with 1 O at 2.25 Å and 4 In at 2.55 to 3.06 Å. Of the host's other atoms, these have drawn apart: In–O from 2.14 to 2.95 Å.", "atoms_as_element_x_y_z_spin": ["Te 0.00 0.00 0.00 0.36", "O 0.04 -1.53 1.65 0.26", "In -2.46 -0.50 0.46 0.01", "In 1.44 -0.53 -2.24 0.01", "In 1.48 2.27 0.24 0.01"]}, "spin_on_all_atoms_by_element": {"HSE06": {"In": 0.13, "O": 0.51, "Te": 0.36}, "DD-PBE0": {"In": 0.13, "O": 0.51, "Te": 0.35}, "r²SCAN": {"In": 0.13, "O": 0.53, "Te": 0.34}, "PBEsol": {"In": 0.17, "O": 0.56, "Te": 0.28}, "PBEsol on the mesh": {"In": 0.15, "O": 0.56, "Te": 0.29}}, "isotopes": {"¹²⁵Te": {"I": "1/2", "γ/2π_MHz/T": -13.545, "natural_abundance_percent": 7.07, "tests_on_radicals": {"with s-like spin": {"all_electron_a_in_HSE06_MHz": -3150, "VASP's_error_percent": {"HSE06": -4, "r²SCAN": -17, "PBEsol": 0}}, "with pure p spin": {"all_electron_a_in_HSE06_MHz": 307, "VASP's_error_percent": {"HSE06": 92, "r²SCAN": 212, "PBEsol": 50}}, "VASP's_error_in_b_in_HSE06_percent": 3}}, "¹¹⁵In": {"I": "9/2", "γ/2π_MHz/T": 9.386, "Q_barn": 0.77, "natural_abundance_percent": 95.71, "tests_on_radicals": {"with s-like spin": {"all_electron_a_in_HSE06_MHz": 3007, "VASP's_error_percent": {"HSE06": -3, "r²SCAN": 0, "PBEsol": 1}}, "with pure p spin": {"all_electron_a_in_HSE06_MHz": -489, "VASP's_error_percent": {"HSE06": -3, "r²SCAN": 2, "PBEsol": -2}}, "VASP's_error_in_b_in_HSE06_percent": 0}}, "¹⁷O": {"I": "5/2", "γ/2π_MHz/T": -5.774, "Q_barn": -0.0256, "natural_abundance_percent": 0.038, "tests_on_radicals": {"with s-like spin": {"all_electron_a_in_HSE06_MHz": -275, "VASP's_error_percent": {"HSE06": 3, "r²SCAN": 15, "PBEsol": 6}}, "with pure p spin": {"all_electron_a_in_HSE06_MHz": -58.8, "VASP's_error_percent": {"HSE06": 5, "r²SCAN": 69, "PBEsol": 19}}, "VASP's_error_in_b_in_HSE06_percent": 2}}}, "about_the_shells": "No symmetry was imposed on the runs. The approximate point group has those of the crystal's operations that keep the nearby atoms within 0.07 Å (0.2 Å in a flexible network, if its bonds match), and the main spins and their couplings within 15%, in HSE06 or on a mesh if one was run. Spins and tensors are averaged over it, since the supercell and its k-point often have less symmetry than the defect. Where they split like nuclei by more than that, the group found is too low. A shell is the nuclei of one element that lie about as far from the defect's middle and whose principal values match within about 5% of the largest, by symmetry or by chance. Its values are their mean, and its place, neighbours and axis are those of one of them. Only the defect's own atoms, those with the most spin and the most strongly coupled are given, and none that lies nearly as close to the defect's image in the next cell. The values are for one frozen structure, whose spin can be gathered on fewer atoms than ESR finds. A real centre that hops or tunnels between like distortions shows their average, and one on another of the host's sites may differ.", "approximate_point_group": "C1", "shells": [{"nucleus": "¹²⁵Te", "count": 1, "role": "the defect's own and the one with the most spin in HSE06", "place_Å": "0.00 0.00 0.00", "neighbours": "1 O at 2.25 Å and 4 In at 2.55 to 3.06 Å", "spin_on_each_atom": {"HSE06": 0.356, "DD-PBE0": 0.353, "r²SCAN": 0.339, "PBEsol": 0.277, "PBEsol on the mesh": 0.292}, "spin_in_its_sphere_in_HSE06": {"s": 0.029, "p": 0.241, "d": 0.023}, "isotropic_a_MHz": {"HSE06": -1703, "DD-PBE0": -1681, "r²SCAN": -1439, "PBEsol": -1347, "PBEsol on the mesh": -1401}, "axial_b_MHz": {"HSE06": -403, "DD-PBE0": -401, "r²SCAN": -381, "PBEsol": -325, "PBEsol on the mesh": -341}, "principal_values_in_HSE06_MHz": [-2508, -1302, -1297], "axis_of_b_in_HSE06": "-0.24 0.69 -0.68"}, {"nucleus": "¹¹⁵In", "count": 1, "place_Å": "-1.33 1.75 -2.13", "from_the_nearest_atom_with_the_most_spin_Å": 3.06, "neighbours": "5 O at 2.08 to 2.28 Å and 1 Te at 3.06 Å", "spin_on_each_atom": {"HSE06": 0.086, "DD-PBE0": 0.086, "r²SCAN": 0.082, "PBEsol": 0.074, "PBEsol on the mesh": 0.077}, "spin_in_its_sphere_in_HSE06": {"s": 0.02, "p": 0.017, "d": 0.009}, "isotropic_a_MHz": {"HSE06": 557, "DD-PBE0": 554, "r²SCAN": 565, "PBEsol": 632, "PBEsol on the mesh": 650}, "axial_b_MHz": {"HSE06": 25.3, "DD-PBE0": 25.3, "r²SCAN": 23.5, "PBEsol": 19.3, "PBEsol on the mesh": 20.7}, "principal_values_in_HSE06_MHz": [607, 533, 531], "axis_of_b_in_HSE06": "0.39 -0.64 0.66", "quadrupole_coupling_eQVzz/h_MHz": {"HSE06": 172, "DD-PBE0": 172, "r²SCAN": 166, "PBEsol": 167, "PBEsol on the mesh": 166}, "η_in_HSE06": 0.57}, {"nucleus": "¹⁷O", "count": 1, "place_Å": "0.04 -1.53 1.65", "from_the_nearest_atom_with_the_most_spin_Å": 2.25, "neighbours": "3 In at 2.18 to 2.22 Å and 1 Te at 2.25 Å", "spin_on_each_atom": {"HSE06": 0.262, "DD-PBE0": 0.26, "r²SCAN": 0.251, "PBEsol": 0.204, "PBEsol on the mesh": 0.22}, "spin_in_its_sphere_in_HSE06": {"s": 0.019, "p": 0.22}, "isotropic_a_MHz": {"HSE06": -155, "DD-PBE0": -153, "r²SCAN": -156, "PBEsol": -115, "PBEsol on the mesh": -116}, "core's_part_of_a_in_HSE06_MHz": 34.8, "axial_b_MHz": {"HSE06": -41.6, "DD-PBE0": -41.3, "r²SCAN": -39.3, "PBEsol": -30.7, "PBEsol on the mesh": -33.5}, "principal_values_in_HSE06_MHz": [-238, -114, -113], "axis_of_b_in_HSE06": "0.06 -0.67 0.74", "quadrupole_coupling_eQVzz/h_MHz": {"HSE06": -4.23, "DD-PBE0": -4.2, "r²SCAN": -4.24, "PBEsol": -4.42, "PBEsol on the mesh": -4.11}, "η_in_HSE06": 0.38}, {"nucleus": "¹¹⁵In", "count": 1, "place_Å": "-1.27 -2.69 3.01", "from_the_nearest_atom_with_the_most_spin_Å": 4.24, "neighbours": "6 O at 2.12 to 2.25 Å", "spin_on_each_atom": {"HSE06": 0.007, "DD-PBE0": 0.007, "r²SCAN": 0.008, "PBEsol": 0.01, "PBEsol on the mesh": 0.009}, "spin_in_its_sphere_in_HSE06": {"s": 0.003, "p": 0.003, "d": 0.003}, "isotropic_a_MHz": {"PBEsol": 170, "PBEsol on the mesh": 129}, "axial_b_MHz": {"HSE06": 6.04, "DD-PBE0": 6.07, "r²SCAN": 5.64, "PBEsol": 4.92, "PBEsol on the mesh": 5.3}, "principal_values_in_HSE06_MHz": [97.4, 79.6, 79.0], "axis_of_b_in_HSE06": "0.61 0.54 -0.58", "quadrupole_coupling_eQVzz/h_MHz": {"HSE06": 153, "DD-PBE0": 152, "r²SCAN": 145, "PBEsol": 147, "PBEsol on the mesh": 147}, "η_in_HSE06": 0.64}, {"nucleus": "¹⁷O", "count": 1, "place_Å": "-0.12 3.18 -1.09", "from_the_nearest_atom_with_the_most_spin_Å": 3.36, "neighbours": "4 In at 2.14 to 2.28 Å", "spin_on_each_atom": {"HSE06": 0.06, "DD-PBE0": 0.061, "r²SCAN": 0.061, "PBEsol": 0.06, "PBEsol on the mesh": 0.065}, "spin_in_its_sphere_in_HSE06": {"s": 0.006, "p": 0.043}, "isotropic_a_MHz": {"HSE06": -46.3, "DD-PBE0": -46.3, "r²SCAN": -46.7, "PBEsol": -45.0, "PBEsol on the mesh": -44.2}, "core's_part_of_a_in_HSE06_MHz": 6.46, "axial_b_MHz": {"HSE06": -8.73, "DD-PBE0": -8.77, "r²SCAN": -8.85, "PBEsol": -7.85, "PBEsol on the mesh": -8.8}, "principal_values_in_HSE06_MHz": [-63.8, -38.0, -37.2], "axis_of_b_in_HSE06": "0.14 0.99 0.02", "quadrupole_coupling_eQVzz/h_MHz": {"HSE06": -2.15, "DD-PBE0": -2.14, "r²SCAN": -2.01, "PBEsol": -2.2, "PBEsol on the mesh": -2.14}, "η_in_HSE06": 0.54}, {"nucleus": "¹¹⁵In", "count": 1, "place_Å": "1.25 2.06 -4.96", "from_the_nearest_atom_with_the_most_spin_Å": 5.51, "neighbours": "6 O at 2.13 to 2.22 Å", "spin_on_each_atom": {"HSE06": 0.003, "DD-PBE0": 0.003, "r²SCAN": 0.003, "PBEsol": 0.005, "PBEsol on the mesh": 0.004}, "spin_in_its_sphere_in_HSE06": {"s": 0.002, "p": 0.001, "d": 0.001}, "isotropic_a_MHz": {"PBEsol": 100, "PBEsol on the mesh": 73.5}, "axial_b_MHz": {"HSE06": 1.61, "DD-PBE0": 1.63, "r²SCAN": 1.58, "PBEsol": 1.5, "PBEsol on the mesh": 1.7}, "principal_values_in_HSE06_MHz": [51.9, 47.2, 47.0], "axis_of_b_in_HSE06": "-0.44 -0.54 0.71", "quadrupole_coupling_eQVzz/h_MHz": {"HSE06": -107, "DD-PBE0": -107, "r²SCAN": -102, "PBEsol": -105, "PBEsol on the mesh": -105}, "η_in_HSE06": 0.72}, {"nucleus": "¹¹⁵In", "count": 1, "place_Å": "1.25 4.58 -2.11", "from_the_nearest_atom_with_the_most_spin_Å": 5.2, "neighbours": "6 O at 2.16 to 2.21 Å", "spin_on_each_atom": {"HSE06": 0.003, "DD-PBE0": 0.003, "r²SCAN": 0.003, "PBEsol": 0.005, "PBEsol on the mesh": 0.004}, "spin_in_its_sphere_in_HSE06": {"s": 0.002, "p": 0.001, "d": 0.001}, "isotropic_a_MHz": {"PBEsol": 102, "PBEsol on the mesh": 73.7}, "axial_b_MHz": {"HSE06": 1.51, "DD-PBE0": 1.53, "r²SCAN": 1.53, "PBEsol": 1.53, "PBEsol on the mesh": 1.66}, "principal_values_in_HSE06_MHz": [48.3, 44.0, 43.6], "axis_of_b_in_HSE06": "0.72 0.58 -0.39", "quadrupole_coupling_eQVzz/h_MHz": {"HSE06": 150, "DD-PBE0": 150, "r²SCAN": 140, "PBEsol": 144, "PBEsol on the mesh": 144}, "η_in_HSE06": 0.21}, {"nucleus": "¹⁷O", "count": 1, "place_Å": "0.29 0.93 -3.37", "from_the_nearest_atom_with_the_most_spin_Å": 3.51, "neighbours": "4 In at 2.17 to 2.26 Å", "spin_on_each_atom": {"HSE06": 0.04, "DD-PBE0": 0.041, "r²SCAN": 0.041, "PBEsol": 0.039, "PBEsol on the mesh": 0.043}, "spin_in_its_sphere_in_HSE06": {"s": 0.004, "p": 0.027}, "isotropic_a_MHz": {"HSE06": -32.4, "DD-PBE0": -32.4, "r²SCAN": -32.6, "PBEsol": -32.6, "PBEsol on the mesh": -31.4}, "core's_part_of_a_in_HSE06_MHz": 4.03, "axial_b_MHz": {"HSE06": -5.7, "DD-PBE0": -5.72, "r²SCAN": -5.76, "PBEsol": -4.9, "PBEsol on the mesh": -5.6}, "principal_values_in_HSE06_MHz": [-43.8, -27.0, -26.4], "axis_of_b_in_HSE06": "-0.24 0.04 0.97", "quadrupole_coupling_eQVzz/h_MHz": {"HSE06": 2.24, "DD-PBE0": 2.23, "r²SCAN": 2.18, "PBEsol": 2.2, "PBEsol on the mesh": 2.14}, "η_in_HSE06": 0.27}], "agreement_between_methods": {"about": "Each is against HSE06. The overlap is 1 − Σ|s − s′|/Σ(|s| + |s′|) over all atoms, and is 1 where their spins are the same. The counts and the mean are over the shells above that have a principal value of 5 MHz or more in HSE06, and the mean is of the changes' sizes, in the principal value whose axis lies nearest to that of HSE06's largest. DD-PBE0 has nearly HSE06's share of exact exchange in this host, so their agreement is little test.", "DD-PBE0": {"overlap_of_the_atoms'_spins": 1.0, "shells_with_the_same_sign_of_a": "8 of 8", "same_strongest_shell": true, "mean_change_in_the_largest_principal_value_percent": 1}, "r²SCAN": {"overlap_of_the_atoms'_spins": 0.96, "shells_with_the_same_sign_of_a": "8 of 8", "same_strongest_shell": true, "mean_change_in_the_largest_principal_value_percent": 12}, "PBEsol": {"overlap_of_the_atoms'_spins": 0.85, "shells_with_the_same_sign_of_a": "8 of 8", "same_strongest_shell": true, "mean_change_in_the_largest_principal_value_percent": 46}}, "host_crystal": {"space_group": "Ia-3", "primitive_cell_Å": ["5.0785 5.0785 5.0785", "5.0785 -5.0785 -5.0785", "-5.0785 5.0785 -5.0785"], "supercell_matrix": [[-1, 1, 0], [-1, -1, -2], [-1, -2, -1]], "nearest_image_Å": 14.4}, "run_times": ["a rough start in PBEsol or PBEsol+U, an HSE06 relaxation, and the couplings in HSE06 and then in the three other methods, and in PBEsol on a mesh, in VASP (160 atoms): 12,573 s on 32 vCPUs (AMD EPYC)."]}